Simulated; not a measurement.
{"formula": "Sr8Sb5Br", "space_group": "I-4", "property": "orbital make-up of the electronic states", "method": {"name": "r²SCAN+rVV10, with Löwdin's projections of the states", "program": "our DFT code", "known_error": "In our tests on 61 crystals, our DFT code and VASP agreed within 0.05 eV on a centre and 1 point on a share nine times in ten, but another choice of orbitals often changes a share by 10 to 60% of itself, and typically moves a centre by 0.1 eV, or by 0.3 for an early metal's d and 0.7 for a metal's p."}, "notes": ["Our DFT code projects the states on free atoms' orbitals, made orthogonal by Löwdin's method, and our own script averages over energy, so counts and shares are approximate.", "A shell's centre is the mean energy of the middle 80% of its filled states, over all its element's atoms, and its marks are the means around their 10% and 90% points. Its count includes its share of the bonds, so a formally empty shell has one too.", "Energies are from the valence-band top, and states are counted down to −17 eV. A shell may have gaps between its marks, so its centre is a mean and needn't be a level. Weight in a distant band can pull a mark far out, and the centre too.", "The shares of the highest filled and the lowest empty state are means over any states that are degenerate with them. Those within 0.3 eV can differ, since a flatter band nearby can outweigh that state.", "The rest of the states lies in shells that aren't named, such as most elements' outer s, or in no orbital, as between the atoms. Most metals' empty p shells aren't projected on, so their neighbours' counts and shares take in part of that weight.", "The empty d shell of Sr is projected on for the shares, and not for the counts.", "The d shell of Sr is wide enough to take in part of the neighbours' states, so its weight in the filled states can be too high.", "These states are calculated without spin–orbit coupling, which would split Br 4p and Sb 5p.", "The remaining notes are on the crystal's structure and ground state.", "The gap in r²SCAN+rVV10 is typically 20 to 30% too narrow, by our tests.", "With spin–orbit coupling a gap in r²SCAN+rVV10 is usually too narrow, so it needn't be nearer the real one than the gap without."], "structure": {"cell": {"a": 9.913, "c": 9.979}, "sites": [["Sr", "8g", 0.0715, 0.1727, 0.3003], ["Sr", "8g", 0.0758, 0.3158, 0.9323], ["Sb", "2a", 0, 0, 0], ["Sb", "8g", 0.1309, 0.2495, 0.6173], ["Br", "2c", 0, 0.5, 0.25]], "relaxed_in": "r²SCAN+rVV10", "starting_structure": "a calculated one from the Alexandria database"}, "values": {"filled_shells": {"Sb 5s": {"electrons_per_atom": 1.8, "centre_eV": -8.14, "lower_mark_eV": -8.4, "upper_mark_eV": -7.7}, "Sb 5p": {"electrons_per_atom": 5.0, "centre_eV": -1.26, "lower_mark_eV": -2.3, "upper_mark_eV": -0.5}, "Br 4p": {"electrons_per_atom": 5.7, "centre_eV": -5.05, "lower_mark_eV": -5.1, "upper_mark_eV": -4.7}}, "shares_within_0.3_eV_of_the_valence_band_top_percent": {"Sb 5p": 73, "Sr 4d": 23, "Br 4p": 1, "the rest": 3}, "shares_within_0.3_eV_of_the_conduction_band_bottom_percent": {"Sr 4d": 77, "Sb 5p": 3, "Sb 5s": 1, "Br 4p": 1, "the rest": 18}, "shares_of_the_highest_filled_state_percent": {"Sb 5p": 79, "Sr 4d": 17, "Br 4p": 2, "the rest": 3}, "shares_of_the_lowest_empty_state_percent": {"Sr 4d": 59, "Sb 5s": 9, "Sb 5p": 1, "the rest": 32}}, "ground_state": {"method": "r²SCAN+rVV10", "program": "our DFT code", "energy_above_hull_meV_per_atom": 7, "magnetic_order": "none"}, "run_times": {"this_property": ["Our DFT code, r²SCAN+rVV10 single point with density of states, 2 runs (14 atoms, 4×4×4 k-mesh, 8×8×8 k-mesh for the density of states): 53 to 78 s each on 16 vCPUs.", "Of these, the runs added for the analysis of the shells (methods run: r²SCAN+rVV10) used 21 vCPU-minutes.", "Of these, the runs added for the analysis of the band edges (methods run: r²SCAN+rVV10) used 14 vCPU-minutes.", "A calculation may also rest on runs that weren't added for it."]}}